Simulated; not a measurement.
{"series": "Core levels after adsorption of APTES on the metals, nitrides and oxides that meet in selective deposition", "what_changes": "the surface", "about": "These values are gathered from the members' own records, and the series may have further members that aren't given here. A pair of members is compared in the methods that have both. The methods disagree on it if two put it in opposite orders, each by more than any stated margin, and it's otherwise too close to tell if one is within that margin. Signs are counted likewise. A percentage is null where the mean size is within the margin. Agreement between methods doesn't show that they're right.", "quantities": [{"quantity": "Si 2p3/2 binding energy from the Fermi level, in eV", "methods_and_checks": ["Plane-wave PAW DFT in VASP 6.6.1, as the difference of total energies with and without a core hole, corrected on a surface for the hole's periodic images. Each functional takes the same structure, which r²SCAN+rVV10 in our DFT code relaxed, mostly from a learned potential's proposal. Each element's binding energies are tied to one measured line, so the functionals' agreement on their size shows little, and it's their changes between members that test them. The runs have a frozen core, and on our test molecules r²SCAN's 2p shifts of Al, Si, P and S were on average 6 to 7% larger than all-electron PySCF's, by up to 0.6 eV, and some metals' were off by as large a share or more. A small shift whose initial- and final-state parts nearly cancel can be off by a larger one. A member with unlike atoms of an element gives the sort that its note names. Unless the quantity names an element, that atom can be of another element from one member to the next, as the one that binds comes first. Outside metals each face has its own zero, its vacuum level, so a change of binding energy between faces includes that of their potentials, and spectra wouldn't show it as it stands. Members can differ in their site and coverage, and their own records have the known errors."], "members": [{"member": "bare Cu(111)", "note": "2p3/2 of Si in APTES, bonded to 3 O and C; its own record has a doubt; its sort is unchecked against measurements. With a hole in every cell the work function is under 2 eV, so the species probably draws too many electrons.", "r²SCAN": 101.94, "RPBE": 101.87, "PBEsol": 101.7}, {"member": "bare Ru(0001)", "note": "2p3/2 of Si in APTES, bonded to 3 O and C; its sort is unchecked against measurements", "r²SCAN": 102.71, "RPBE": 102.56, "PBEsol": 102.45}, {"member": "Ru(0001), with a quarter layer of O in hcp hollows (2×2)", "note": "2p3/2 of Si in APTES, bonded to 3 O and C; its sort is unchecked against measurements", "r²SCAN": 102.4, "RPBE": 102.32, "PBEsol": 102.2}, {"member": "bare Mo(110)", "note": "2p3/2 of Si in APTES, bonded to 3 O and C; its sort is unchecked against measurements", "r²SCAN": 102.65, "RPBE": 102.52, "PBEsol": 102.47}], "agreement": {"margin": 0.1, "all methods": {"on_each_member's_sign": {"agree": 4, "disagree": 0}, "on_each_pair's_order": {"agree": 5, "disagree": 0, "too_close_to_tell": 1}}, "RPBE against r²SCAN": {"on_each_member's_sign": {"agree": 4, "disagree": 0}, "on_each_pair's_order": {"agree": 5, "disagree": 0, "too_close_to_tell": 1}, "mean_difference": -0.108, "mean_absolute_difference_as_percent_of_the_mean_size": 0.1, "mean_absolute_difference_in_changes_between_members_as_percent_of_their_mean_size": 11.3}, "PBEsol against r²SCAN": {"on_each_member's_sign": {"agree": 4, "disagree": 0}, "on_each_pair's_order": {"agree": 5, "disagree": 0, "too_close_to_tell": 1}, "mean_difference": -0.22, "mean_absolute_difference_as_percent_of_the_mean_size": 0.2, "mean_absolute_difference_in_changes_between_members_as_percent_of_their_mean_size": 10.9}}}, {"quantity": "shift from free APTES's Si bonded to 3 O and C, in eV", "methods_and_checks": ["Plane-wave PAW DFT in VASP 6.6.1, as the difference of total energies with and without a core hole, corrected on a surface for the hole's periodic images. Each functional takes the same structure, which r²SCAN+rVV10 in our DFT code relaxed, mostly from a learned potential's proposal. Each element's binding energies are tied to one measured line, so the functionals' agreement on their size shows little, and it's their changes between members that test them. The runs have a frozen core, and on our test molecules r²SCAN's 2p shifts of Al, Si, P and S were on average 6 to 7% larger than all-electron PySCF's, by up to 0.6 eV, and some metals' were off by as large a share or more. A small shift whose initial- and final-state parts nearly cancel can be off by a larger one. A member with unlike atoms of an element gives the sort that its note names. Unless the quantity names an element, that atom can be of another element from one member to the next, as the one that binds comes first. Outside metals each face has its own zero, its vacuum level, so a change of binding energy between faces includes that of their potentials, and spectra wouldn't show it as it stands. Members can differ in their site and coverage, and their own records have the known errors."], "members": [{"member": "bare Cu(111)", "note": "2p3/2 of Si in APTES, bonded to 3 O and C; counted from free APTES's Si bonded to 3 O and C; its own record has a doubt; its sort is unchecked against measurements. With a hole in every cell the work function is under 2 eV, so the species probably draws too many electrons.", "r²SCAN": -0.05, "RPBE": -0.2, "PBEsol": -0.11}, {"member": "bare Ru(0001)", "note": "2p3/2 of Si in APTES, bonded to 3 O and C; counted from free APTES's Si bonded to 3 O and C; its sort is unchecked against measurements", "r²SCAN": 0.92, "RPBE": 0.74, "PBEsol": 0.88}, {"member": "Ru(0001), with a quarter layer of O in hcp hollows (2×2)", "note": "2p3/2 of Si in APTES, bonded to 3 O and C; counted from free APTES's Si bonded to 3 O and C; its sort is unchecked against measurements", "r²SCAN": 0.77, "RPBE": 0.66, "PBEsol": 0.77}, {"member": "bare Mo(110)", "note": "2p3/2 of Si in APTES, bonded to 3 O and C; counted from free APTES's Si bonded to 3 O and C; its sort is unchecked against measurements", "r²SCAN": 0.44, "RPBE": 0.28, "PBEsol": 0.47}, {"member": "β-Si₃N₄(0001) with 6.0 NH₂ and 6.0 NH per nm²", "note": "2p3/2 of Si in APTES (which has no bond to the surface), bonded to 3 O and C; counted from free APTES's Si bonded to 3 O and C; its sort is unchecked against measurements", "r²SCAN": -0.57, "HSE06": -0.57, "PBEsol": -0.61}, {"member": "hydroxylated α-Al₂O₃(0001), with 15.3 bridging OH per nm²", "note": "2p3/2 of Si in APTES (which has no bond to the surface), bonded to 3 O and C; counted from free APTES's Si bonded to 3 O and C; its sort is unchecked against measurements", "r²SCAN": -0.16, "HSE06": -0.16, "PBEsol": -0.2}, {"member": "hydroxylated monoclinic HfO₂(-111), with 2.3 terminal OH and 2.3 bridging OH per nm²", "note": "2p3/2 of Si in APTES, bonded to 3 O and C, and to O of the surface; counted from free APTES's Si bonded to 3 O and C; its own record has a doubt; its sort is unchecked against measurements", "r²SCAN": -0.14, "HSE06": -0.14, "PBEsol": -0.21}, {"member": "amorphous SiO₂ with 4.1 OH per nm²", "note": "2p3/2 of Si in APTES (which has no bond to the surface), bonded to 3 O and C; counted from free APTES's Si bonded to 3 O and C; its sort is unchecked against measurements", "r²SCAN": 0.77, "HSE06": 0.78, "PBEsol": 0.71}, {"member": "α-cristobalite SiO₂(101) with 4.9 single silanols per nm²", "note": "2p3/2 of Si in APTES (which has no bond to the surface), bonded to 3 O and C; counted from free APTES's Si bonded to 3 O and C; its sort is unchecked against measurements", "r²SCAN": 0.38, "HSE06": 0.38, "PBEsol": 0.34}, {"member": "amorphous SiO₂ with 4.1 Si–CH₃ per nm²", "note": "2p3/2 of Si in APTES (which has no bond to the surface), bonded to 3 O and C; counted from free APTES's Si bonded to 3 O and C; its sort is unchecked against measurements", "r²SCAN": -0.43, "HSE06": -0.43, "PBEsol": -0.48}, {"member": "α-cristobalite SiO₂(101) with 2.4 OSiMe₃ and 2.4 OH per nm²", "note": "2p3/2 of Si in APTES (which has no bond to the surface), bonded to 3 O and C; counted from free APTES's Si bonded to 3 O and C; its sort is unchecked against measurements", "r²SCAN": -0.34, "HSE06": -0.34, "PBEsol": -0.38}], "agreement": {"margin": 0.1, "all methods": {"on_each_member's_sign": {"agree": 10, "disagree": 0, "too_close_to_tell": 1}, "on_each_pair's_order": {"agree": 48, "disagree": 0, "too_close_to_tell": 7}}, "PBEsol against r²SCAN": {"on_each_member's_sign": {"agree": 10, "disagree": 0, "too_close_to_tell": 1}, "on_each_pair's_order": {"agree": 49, "disagree": 0, "too_close_to_tell": 6}, "mean_difference": -0.0373, "mean_absolute_difference_as_percent_of_the_mean_size": 9.5, "mean_absolute_difference_in_changes_between_members_as_percent_of_their_mean_size": 4.7}, "HSE06 against r²SCAN": {"on_each_member's_sign": {"agree": 7, "disagree": 0}, "on_each_pair's_order": {"agree": 19, "disagree": 0, "too_close_to_tell": 2}, "mean_difference": 0.00143, "mean_absolute_difference_as_percent_of_the_mean_size": 0.4, "mean_absolute_difference_in_changes_between_members_as_percent_of_their_mean_size": 0.5}, "RPBE against r²SCAN": {"on_each_member's_sign": {"agree": 3, "disagree": 0, "too_close_to_tell": 1}, "on_each_pair's_order": {"agree": 5, "disagree": 0, "too_close_to_tell": 1}, "mean_difference": -0.15, "mean_absolute_difference_as_percent_of_the_mean_size": 27.5, "mean_absolute_difference_in_changes_between_members_as_percent_of_their_mean_size": 6.8}}}, {"quantity": "N 1s binding energy from the Fermi level, in eV", "methods_and_checks": ["Plane-wave PAW DFT in VASP 6.6.1, as the difference of total energies with and without a core hole, corrected on a surface for the hole's periodic images. Each functional takes the same structure, which r²SCAN+rVV10 in our DFT code relaxed, mostly from a learned potential's proposal. Each element's binding energies are tied to one measured line, so the functionals' agreement on their size shows little, and it's their changes between members that test them. The runs have a frozen core, and on our test molecules r²SCAN's 2p shifts of Al, Si, P and S were on average 6 to 7% larger than all-electron PySCF's, by up to 0.6 eV, and some metals' were off by as large a share or more. A small shift whose initial- and final-state parts nearly cancel can be off by a larger one. A member with unlike atoms of an element gives the sort that its note names. Unless the quantity names an element, that atom can be of another element from one member to the next, as the one that binds comes first. Outside metals each face has its own zero, its vacuum level, so a change of binding energy between faces includes that of their potentials, and spectra wouldn't show it as it stands. Members can differ in their site and coverage, and their own records have the known errors."], "members": [{"member": "bare Cu(111)", "note": "1s of N in APTES, bonded to 2 H and C, and to Cu of the surface; its sort is unchecked against measurements", "r²SCAN": 399.72, "RPBE": 399.73, "PBEsol": 399.7}, {"member": "bare Ru(0001)", "note": "1s of N in APTES, bonded to 2 H and C, and to Ru of the surface; its sort is unchecked against measurements", "r²SCAN": 399.76, "RPBE": 399.75, "PBEsol": 399.75}, {"member": "Ru(0001), with a quarter layer of O in hcp hollows (2×2)", "note": "1s of N in APTES, bonded to 2 H and C, and to Ru of the surface; its sort is unchecked against measurements", "r²SCAN": 399.68, "RPBE": 399.72, "PBEsol": 399.7}, {"member": "bare Mo(110)", "note": "1s of N in APTES, bonded to 2 H and C, and to Mo of the surface; its sort is unchecked against measurements", "r²SCAN": 400.15, "RPBE": 400.12, "PBEsol": 400.11}], "agreement": {"margin": 0.1, "all methods": {"on_each_member's_sign": {"agree": 4, "disagree": 0}, "on_each_pair's_order": {"agree": 3, "disagree": 0, "too_close_to_tell": 3}}, "RPBE against r²SCAN": {"on_each_member's_sign": {"agree": 4, "disagree": 0}, "on_each_pair's_order": {"agree": 3, "disagree": 0, "too_close_to_tell": 3}, "mean_difference": 0.0025, "mean_absolute_difference_as_percent_of_the_mean_size": 0.0, "mean_absolute_difference_in_changes_between_members_as_percent_of_their_mean_size": 15.9}, "PBEsol against r²SCAN": {"on_each_member's_sign": {"agree": 4, "disagree": 0}, "on_each_pair's_order": {"agree": 3, "disagree": 0, "too_close_to_tell": 3}, "mean_difference": -0.0125, "mean_absolute_difference_as_percent_of_the_mean_size": 0.0, "mean_absolute_difference_in_changes_between_members_as_percent_of_their_mean_size": 13.1}}}, {"quantity": "shift from free APTES's N bonded to 2 H and C, in eV", "methods_and_checks": ["Plane-wave PAW DFT in VASP 6.6.1, as the difference of total energies with and without a core hole, corrected on a surface for the hole's periodic images. Each functional takes the same structure, which r²SCAN+rVV10 in our DFT code relaxed, mostly from a learned potential's proposal. Each element's binding energies are tied to one measured line, so the functionals' agreement on their size shows little, and it's their changes between members that test them. The runs have a frozen core, and on our test molecules r²SCAN's 2p shifts of Al, Si, P and S were on average 6 to 7% larger than all-electron PySCF's, by up to 0.6 eV, and some metals' were off by as large a share or more. A small shift whose initial- and final-state parts nearly cancel can be off by a larger one. A member with unlike atoms of an element gives the sort that its note names. Unless the quantity names an element, that atom can be of another element from one member to the next, as the one that binds comes first. Outside metals each face has its own zero, its vacuum level, so a change of binding energy between faces includes that of their potentials, and spectra wouldn't show it as it stands. Members can differ in their site and coverage, and their own records have the known errors."], "members": [{"member": "bare Cu(111)", "note": "1s of N in APTES, bonded to 2 H and C, and to Cu of the surface; counted from free APTES's N bonded to 2 H and C; its sort is unchecked against measurements", "r²SCAN": 0.01, "RPBE": -0.17, "PBEsol": 0.01}, {"member": "bare Ru(0001)", "note": "1s of N in APTES, bonded to 2 H and C, and to Ru of the surface; counted from free APTES's N bonded to 2 H and C; its sort is unchecked against measurements", "r²SCAN": 0.24, "RPBE": 0.11, "PBEsol": 0.31}, {"member": "Ru(0001), with a quarter layer of O in hcp hollows (2×2)", "note": "1s of N in APTES, bonded to 2 H and C, and to Ru of the surface; counted from free APTES's N bonded to 2 H and C; its sort is unchecked against measurements", "r²SCAN": 0.33, "RPBE": 0.23, "PBEsol": 0.4}, {"member": "bare Mo(110)", "note": "1s of N in APTES, bonded to 2 H and C, and to Mo of the surface; counted from free APTES's N bonded to 2 H and C; its sort is unchecked against measurements", "r²SCAN": 0.22, "RPBE": 0.06, "PBEsol": 0.24}, {"member": "β-Si₃N₄(0001) with 6.0 NH₂ and 6.0 NH per nm²", "note": "1s of N in APTES (which has no bond to the surface), bonded to 2 H and C; counted from free APTES's N bonded to 2 H and C; its sort is unchecked against measurements", "r²SCAN": -2.03, "HSE06": -1.99, "PBEsol": -2.07}, {"member": "hydroxylated α-Al₂O₃(0001), with 15.3 bridging OH per nm²", "note": "1s of N in APTES (which has no bond to the surface), bonded to 2 H and C; counted from free APTES's N bonded to 2 H and C; its sort is unchecked against measurements", "r²SCAN": -0.7, "HSE06": -0.68, "PBEsol": -0.75}, {"member": "hydroxylated monoclinic HfO₂(-111), with 2.3 terminal OH and 2.3 bridging OH per nm²", "note": "1s of N in APTES, bonded to 2 H and C, and to Hf of the surface; counted from free APTES's N bonded to 2 H and C; its own record has a doubt; its sort is unchecked against measurements", "r²SCAN": 0.4, "HSE06": 0.47, "PBEsol": 0.33}, {"member": "amorphous SiO₂ with 4.1 OH per nm²", "note": "1s of N in APTES (which has no bond to the surface), bonded to 2 H and C; counted from free APTES's N bonded to 2 H and C; its sort is unchecked against measurements", "r²SCAN": 0.51, "HSE06": 0.54, "PBEsol": 0.45}, {"member": "α-cristobalite SiO₂(101) with 4.9 single silanols per nm²", "note": "1s of N in APTES (which has no bond to the surface), bonded to 2 H and C; counted from free APTES's N bonded to 2 H and C; its sort is unchecked against measurements", "r²SCAN": 0.45, "HSE06": 0.46, "PBEsol": 0.41}, {"member": "amorphous SiO₂ with 4.1 Si–CH₃ per nm²", "note": "1s of N in APTES (which has no bond to the surface), bonded to 2 H and C; counted from free APTES's N bonded to 2 H and C; its sort is unchecked against measurements", "r²SCAN": -1.21, "HSE06": -1.21, "PBEsol": -1.27}, {"member": "α-cristobalite SiO₂(101) with 2.4 OSiMe₃ and 2.4 OH per nm²", "note": "1s of N in APTES (which has no bond to the surface), bonded to 2 H and C; counted from free APTES's N bonded to 2 H and C; its sort is unchecked against measurements", "r²SCAN": -0.64, "HSE06": -0.61, "PBEsol": -0.69}], "agreement": {"margin": 0.1, "all methods": {"on_each_member's_sign": {"agree": 9, "disagree": 0, "too_close_to_tell": 2}, "on_each_pair's_order": {"agree": 43, "disagree": 0, "too_close_to_tell": 12}}, "PBEsol against r²SCAN": {"on_each_member's_sign": {"agree": 10, "disagree": 0, "too_close_to_tell": 1}, "on_each_pair's_order": {"agree": 44, "disagree": 0, "too_close_to_tell": 11}, "mean_difference": -0.0191, "mean_absolute_difference_as_percent_of_the_mean_size": 7.9, "mean_absolute_difference_in_changes_between_members_as_percent_of_their_mean_size": 6.3}, "HSE06 against r²SCAN": {"on_each_member's_sign": {"agree": 7, "disagree": 0}, "on_each_pair's_order": {"agree": 17, "disagree": 0, "too_close_to_tell": 4}, "mean_difference": 0.0286, "mean_absolute_difference_as_percent_of_the_mean_size": 3.4, "mean_absolute_difference_in_changes_between_members_as_percent_of_their_mean_size": 2.3}, "RPBE against r²SCAN": {"on_each_member's_sign": {"agree": 2, "disagree": 0, "too_close_to_tell": 2}, "on_each_pair's_order": {"agree": 4, "disagree": 0, "too_close_to_tell": 2}, "mean_difference": -0.143, "mean_absolute_difference_as_percent_of_the_mean_size": 71.2, "mean_absolute_difference_in_changes_between_members_as_percent_of_their_mean_size": 27.6}}}, {"quantity": "O 1s binding energy from the Fermi level, in eV", "methods_and_checks": ["Plane-wave PAW DFT in VASP 6.6.1, as the difference of total energies with and without a core hole, corrected on a surface for the hole's periodic images. Each functional takes the same structure, which r²SCAN+rVV10 in our DFT code relaxed, mostly from a learned potential's proposal. Each element's binding energies are tied to one measured line, so the functionals' agreement on their size shows little, and it's their changes between members that test them. The runs have a frozen core, and on our test molecules r²SCAN's 2p shifts of Al, Si, P and S were on average 6 to 7% larger than all-electron PySCF's, by up to 0.6 eV, and some metals' were off by as large a share or more. A small shift whose initial- and final-state parts nearly cancel can be off by a larger one. A member with unlike atoms of an element gives the sort that its note names. Unless the quantity names an element, that atom can be of another element from one member to the next, as the one that binds comes first. Outside metals each face has its own zero, its vacuum level, so a change of binding energy between faces includes that of their potentials, and spectra wouldn't show it as it stands. Members can differ in their site and coverage, and their own records have the known errors."], "members": [{"member": "bare Cu(111)", "note": "1s of O in APTES, bonded to C and Si; its own record has a doubt; its sort is unchecked against measurements. With a hole in every cell the work function is under 2 eV, so the species probably draws too many electrons.", "r²SCAN": 532.26, "RPBE": 532.23, "PBEsol": 532.22}, {"member": "bare Ru(0001)", "note": "1s of O in APTES, bonded to C and Si, and to Ru of the surface; its sort is unchecked against measurements", "r²SCAN": 532.88, "RPBE": 532.78, "PBEsol": 532.86}, {"member": "Ru(0001), with a quarter layer of O in hcp hollows (2×2)", "note": "1s of O in APTES, bonded to C and Si, and to Ru of the surface; its sort is unchecked against measurements", "r²SCAN": 532.33, "RPBE": 532.28, "PBEsol": 532.35}, {"member": "bare Mo(110)", "note": "1s of O in APTES, bonded to C and Si, and to Mo of the surface; its sort is unchecked against measurements", "r²SCAN": 533.07, "RPBE": 532.98, "PBEsol": 533.11}], "agreement": {"margin": 0.1, "all methods": {"on_each_member's_sign": {"agree": 4, "disagree": 0}, "on_each_pair's_order": {"agree": 5, "disagree": 0, "too_close_to_tell": 1}}, "RPBE against r²SCAN": {"on_each_member's_sign": {"agree": 4, "disagree": 0}, "on_each_pair's_order": {"agree": 5, "disagree": 0, "too_close_to_tell": 1}, "mean_difference": -0.0675, "mean_absolute_difference_as_percent_of_the_mean_size": 0.0, "mean_absolute_difference_in_changes_between_members_as_percent_of_their_mean_size": 8.4}, "PBEsol against r²SCAN": {"on_each_member's_sign": {"agree": 4, "disagree": 0}, "on_each_pair's_order": {"agree": 5, "disagree": 0, "too_close_to_tell": 1}, "mean_difference": 0.0, "mean_absolute_difference_as_percent_of_the_mean_size": 0.0, "mean_absolute_difference_in_changes_between_members_as_percent_of_their_mean_size": 9.4}}}, {"quantity": "shift from free APTES's O bonded to C and Si, in eV", "methods_and_checks": ["Plane-wave PAW DFT in VASP 6.6.1, as the difference of total energies with and without a core hole, corrected on a surface for the hole's periodic images. Each functional takes the same structure, which r²SCAN+rVV10 in our DFT code relaxed, mostly from a learned potential's proposal. Each element's binding energies are tied to one measured line, so the functionals' agreement on their size shows little, and it's their changes between members that test them. The runs have a frozen core, and on our test molecules r²SCAN's 2p shifts of Al, Si, P and S were on average 6 to 7% larger than all-electron PySCF's, by up to 0.6 eV, and some metals' were off by as large a share or more. A small shift whose initial- and final-state parts nearly cancel can be off by a larger one. A member with unlike atoms of an element gives the sort that its note names. Unless the quantity names an element, that atom can be of another element from one member to the next, as the one that binds comes first. Outside metals each face has its own zero, its vacuum level, so a change of binding energy between faces includes that of their potentials, and spectra wouldn't show it as it stands. Members can differ in their site and coverage, and their own records have the known errors."], "members": [{"member": "bare Cu(111)", "note": "1s of O in APTES, bonded to C and Si; counted from free APTES's O bonded to C and Si; its own record has a doubt; its sort is unchecked against measurements. With a hole in every cell the work function is under 2 eV, so the species probably draws too many electrons.", "r²SCAN": -0.2, "RPBE": -0.35, "PBEsol": -0.26}, {"member": "bare Ru(0001)", "note": "1s of O in APTES, bonded to C and Si, and to Ru of the surface; counted from free APTES's O bonded to C and Si; its sort is unchecked against measurements", "r²SCAN": 0.62, "RPBE": 0.46, "PBEsol": 0.63}, {"member": "Ru(0001), with a quarter layer of O in hcp hollows (2×2)", "note": "1s of O in APTES, bonded to C and Si, and to Ru of the surface; counted from free APTES's O bonded to C and Si; its sort is unchecked against measurements", "r²SCAN": 0.23, "RPBE": 0.11, "PBEsol": 0.25}, {"member": "bare Mo(110)", "note": "1s of O in APTES, bonded to C and Si, and to Mo of the surface; counted from free APTES's O bonded to C and Si; its sort is unchecked against measurements", "r²SCAN": 0.39, "RPBE": 0.24, "PBEsol": 0.44}, {"member": "β-Si₃N₄(0001) with 6.0 NH₂ and 6.0 NH per nm²", "note": "1s of O in APTES (which has no bond to the surface), bonded to C and Si; counted from free APTES's O bonded to C and Si; its sort is unchecked against measurements", "r²SCAN": -0.62, "HSE06": -0.62, "PBEsol": -0.65}, {"member": "hydroxylated α-Al₂O₃(0001), with 15.3 bridging OH per nm²", "note": "1s of O in APTES (which has no bond to the surface), bonded to C and Si; counted from free APTES's O bonded to C and Si; its sort is unchecked against measurements", "r²SCAN": -0.11, "HSE06": -0.11, "PBEsol": -0.16}, {"member": "hydroxylated monoclinic HfO₂(-111), with 2.3 terminal OH and 2.3 bridging OH per nm²", "note": "1s of O in APTES, bonded to C and Si, and to Hf of the surface; counted from free APTES's O bonded to C and Si; its own record has a doubt; its sort is unchecked against measurements", "r²SCAN": -0.97, "HSE06": -0.97, "PBEsol": -0.93}, {"member": "amorphous SiO₂ with 4.1 OH per nm²", "note": "1s of O in APTES (which has no bond to the surface), bonded to C and Si; the mean of 2 at 0.42 and 1 at 1.01 in r²SCAN; counted from free APTES's O bonded to C and Si; its sort is unchecked against measurements", "r²SCAN": 0.61, "HSE06": 0.62, "PBEsol": 0.56}, {"member": "α-cristobalite SiO₂(101) with 4.9 single silanols per nm²", "note": "1s of O in APTES (which has no bond to the surface), bonded to C and Si; the mean of 2 at 0.16 and 1 at 0.50 in r²SCAN; counted from free APTES's O bonded to C and Si; its sort is unchecked against measurements", "r²SCAN": 0.27, "HSE06": 0.27, "PBEsol": 0.23}, {"member": "amorphous SiO₂ with 4.1 Si–CH₃ per nm²", "note": "1s of O in APTES (which has no bond to the surface), bonded to C and Si; counted from free APTES's O bonded to C and Si; its sort is unchecked against measurements", "r²SCAN": -0.37, "HSE06": -0.37, "PBEsol": -0.4}, {"member": "α-cristobalite SiO₂(101) with 2.4 OSiMe₃ and 2.4 OH per nm²", "note": "1s of O in APTES (which has no bond to the surface), bonded to C and Si; counted from free APTES's O bonded to C and Si; its sort is unchecked against measurements", "r²SCAN": -0.31, "HSE06": -0.3, "PBEsol": -0.36}], "agreement": {"margin": 0.1, "all methods": {"on_each_member's_sign": {"agree": 11, "disagree": 0}, "on_each_pair's_order": {"agree": 50, "disagree": 0, "too_close_to_tell": 5}}, "PBEsol against r²SCAN": {"on_each_member's_sign": {"agree": 11, "disagree": 0}, "on_each_pair's_order": {"agree": 50, "disagree": 0, "too_close_to_tell": 5}, "mean_difference": -0.0173, "mean_absolute_difference_as_percent_of_the_mean_size": 9.1, "mean_absolute_difference_in_changes_between_members_as_percent_of_their_mean_size": 7.5}, "HSE06 against r²SCAN": {"on_each_member's_sign": {"agree": 7, "disagree": 0}, "on_each_pair's_order": {"agree": 20, "disagree": 0, "too_close_to_tell": 1}, "mean_difference": 0.00286, "mean_absolute_difference_as_percent_of_the_mean_size": 0.6, "mean_absolute_difference_in_changes_between_members_as_percent_of_their_mean_size": 0.7}, "RPBE against r²SCAN": {"on_each_member's_sign": {"agree": 4, "disagree": 0}, "on_each_pair's_order": {"agree": 6, "disagree": 0}, "mean_difference": -0.145, "mean_absolute_difference_as_percent_of_the_mean_size": 40.3, "mean_absolute_difference_in_changes_between_members_as_percent_of_their_mean_size": 4.6}}}, {"quantity": "C 1s binding energy from the Fermi level, in eV", "methods_and_checks": ["Plane-wave PAW DFT in VASP 6.6.1, as the difference of total energies with and without a core hole, corrected on a surface for the hole's periodic images. Each functional takes the same structure, which r²SCAN+rVV10 in our DFT code relaxed, mostly from a learned potential's proposal. Each element's binding energies are tied to one measured line, so the functionals' agreement on their size shows little, and it's their changes between members that test them. The runs have a frozen core, and on our test molecules r²SCAN's 2p shifts of Al, Si, P and S were on average 6 to 7% larger than all-electron PySCF's, by up to 0.6 eV, and some metals' were off by as large a share or more. A small shift whose initial- and final-state parts nearly cancel can be off by a larger one. A member with unlike atoms of an element gives the sort that its note names. Unless the quantity names an element, that atom can be of another element from one member to the next, as the one that binds comes first. Outside metals each face has its own zero, its vacuum level, so a change of binding energy between faces includes that of their potentials, and spectra wouldn't show it as it stands. Members can differ in their site and coverage, and their own records have the known errors."], "members": [{"member": "bare Cu(111)", "note": "1s of C in APTES, bonded to 2 H, N and C; its sort is unchecked against measurements", "r²SCAN": 285.83, "RPBE": 285.82, "PBEsol": 285.74}, {"member": "bare Ru(0001)", "note": "1s of C in APTES, bonded to 2 H, C and Si; its sort is unchecked against measurements", "r²SCAN": 284.53, "RPBE": 284.51, "PBEsol": 284.51}, {"member": "Ru(0001), with a quarter layer of O in hcp hollows (2×2)", "note": "1s of C in APTES, bonded to 2 H, O and C; its own record has a doubt; its sort is unchecked against measurements. With a hole in every cell the work function is under 2 eV, so the species probably draws too many electrons.", "r²SCAN": 287.24, "RPBE": 287.23, "PBEsol": 287.13}, {"member": "bare Mo(110)", "note": "1s of C in APTES, bonded to 2 H, C and Si; its sort is unchecked against measurements", "r²SCAN": 284.82, "RPBE": 284.81, "PBEsol": 284.85}]}, {"quantity": "shift from free APTES's C bonded to 2 H, N and C, in eV", "methods_and_checks": ["Plane-wave PAW DFT in VASP 6.6.1, as the difference of total energies with and without a core hole, corrected on a surface for the hole's periodic images. Each functional takes the same structure, which r²SCAN+rVV10 in our DFT code relaxed, mostly from a learned potential's proposal. Each element's binding energies are tied to one measured line, so the functionals' agreement on their size shows little, and it's their changes between members that test them. The runs have a frozen core, and on our test molecules r²SCAN's 2p shifts of Al, Si, P and S were on average 6 to 7% larger than all-electron PySCF's, by up to 0.6 eV, and some metals' were off by as large a share or more. A small shift whose initial- and final-state parts nearly cancel can be off by a larger one. A member with unlike atoms of an element gives the sort that its note names. Unless the quantity names an element, that atom can be of another element from one member to the next, as the one that binds comes first. Outside metals each face has its own zero, its vacuum level, so a change of binding energy between faces includes that of their potentials, and spectra wouldn't show it as it stands. Members can differ in their site and coverage, and their own records have the known errors."], "members": [{"member": "bare Cu(111)", "note": "1s of C in APTES, bonded to 2 H, N and C; counted from free APTES's C bonded to 2 H, N and C; its sort is unchecked against measurements", "r²SCAN": -0.26, "RPBE": -0.44, "PBEsol": -0.31}, {"member": "bare Ru(0001)", "note": "1s of C in APTES, bonded to 2 H, N and C; counted from free APTES's C bonded to 2 H, N and C; its sort is unchecked against measurements", "r²SCAN": 0.37, "RPBE": 0.2, "PBEsol": 0.36}, {"member": "Ru(0001), with a quarter layer of O in hcp hollows (2×2)", "note": "1s of C in APTES, bonded to 2 H, N and C; counted from free APTES's C bonded to 2 H, N and C; its sort is unchecked against measurements", "r²SCAN": 0.17, "RPBE": 0.06, "PBEsol": 0.19}, {"member": "bare Mo(110)", "note": "1s of C in APTES, bonded to 2 H, N and C; counted from free APTES's C bonded to 2 H, N and C; its sort is unchecked against measurements", "r²SCAN": -0.03, "RPBE": -0.22, "PBEsol": -0.05}, {"member": "β-Si₃N₄(0001) with 6.0 NH₂ and 6.0 NH per nm²", "note": "1s of C in APTES (which has no bond to the surface), bonded to 2 H, N and C; counted from free APTES's C bonded to 2 H, N and C; its sort is unchecked against measurements", "r²SCAN": -0.97, "HSE06": -0.96, "PBEsol": -1.0}, {"member": "hydroxylated α-Al₂O₃(0001), with 15.3 bridging OH per nm²", "note": "1s of C in APTES (which has no bond to the surface), bonded to 2 H, N and C; counted from free APTES's C bonded to 2 H, N and C; its sort is unchecked against measurements", "r²SCAN": -0.26, "HSE06": -0.26, "PBEsol": -0.31}, {"member": "hydroxylated monoclinic HfO₂(-111), with 2.3 terminal OH and 2.3 bridging OH per nm²", "note": "1s of C in APTES, bonded to 2 H, N and C; counted from free APTES's C bonded to 2 H, N and C; its own record has a doubt; its sort is unchecked against measurements", "r²SCAN": 0.1, "HSE06": 0.13, "PBEsol": 0.04}, {"member": "amorphous SiO₂ with 4.1 OH per nm²", "note": "1s of C in APTES (which has no bond to the surface), bonded to 2 H, N and C; counted from free APTES's C bonded to 2 H, N and C; its sort is unchecked against measurements", "r²SCAN": 0.45, "HSE06": 0.45, "PBEsol": 0.39}, {"member": "α-cristobalite SiO₂(101) with 4.9 single silanols per nm²", "note": "1s of C in APTES (which has no bond to the surface), bonded to 2 H, N and C; counted from free APTES's C bonded to 2 H, N and C; its sort is unchecked against measurements", "r²SCAN": 0.55, "HSE06": 0.55, "PBEsol": 0.52}, {"member": "amorphous SiO₂ with 4.1 Si–CH₃ per nm²", "note": "1s of C in APTES (which has no bond to the surface), bonded to 2 H, N and C; counted from free APTES's C bonded to 2 H, N and C; its sort is unchecked against measurements", "r²SCAN": -0.99, "HSE06": -1.01, "PBEsol": -1.05}, {"member": "α-cristobalite SiO₂(101) with 2.4 OSiMe₃ and 2.4 OH per nm²", "note": "1s of C in APTES (which has no bond to the surface), bonded to 2 H, N and C; counted from free APTES's C bonded to 2 H, N and C; its sort is unchecked against measurements", "r²SCAN": -0.5, "HSE06": -0.5, "PBEsol": -0.56}], "agreement": {"margin": 0.1, "all methods": {"on_each_member's_sign": {"agree": 8, "disagree": 0, "too_close_to_tell": 3}, "on_each_pair's_order": {"agree": 49, "disagree": 0, "too_close_to_tell": 6}}, "PBEsol against r²SCAN": {"on_each_member's_sign": {"agree": 9, "disagree": 0, "too_close_to_tell": 2}, "on_each_pair's_order": {"agree": 49, "disagree": 0, "too_close_to_tell": 6}, "mean_difference": -0.0373, "mean_absolute_difference_as_percent_of_the_mean_size": 9.7, "mean_absolute_difference_in_changes_between_members_as_percent_of_their_mean_size": 4.6}, "HSE06 against r²SCAN": {"on_each_member's_sign": {"agree": 6, "disagree": 0, "too_close_to_tell": 1}, "on_each_pair's_order": {"agree": 19, "disagree": 0, "too_close_to_tell": 2}, "mean_difference": 0.00286, "mean_absolute_difference_as_percent_of_the_mean_size": 1.6, "mean_absolute_difference_in_changes_between_members_as_percent_of_their_mean_size": 2.1}, "RPBE against r²SCAN": {"on_each_member's_sign": {"agree": 2, "disagree": 0, "too_close_to_tell": 2}, "on_each_pair's_order": {"agree": 6, "disagree": 0}, "mean_difference": -0.163, "mean_absolute_difference_as_percent_of_the_mean_size": 78.3, "mean_absolute_difference_in_changes_between_members_as_percent_of_their_mean_size": 12.0}}}, {"quantity": "shift from free APTES's C bonded to 2 H, O and C, in eV", "methods_and_checks": ["Plane-wave PAW DFT in VASP 6.6.1, as the difference of total energies with and without a core hole, corrected on a surface for the hole's periodic images. Each functional takes the same structure, which r²SCAN+rVV10 in our DFT code relaxed, mostly from a learned potential's proposal. Each element's binding energies are tied to one measured line, so the functionals' agreement on their size shows little, and it's their changes between members that test them. The runs have a frozen core, and on our test molecules r²SCAN's 2p shifts of Al, Si, P and S were on average 6 to 7% larger than all-electron PySCF's, by up to 0.6 eV, and some metals' were off by as large a share or more. A small shift whose initial- and final-state parts nearly cancel can be off by a larger one. A member with unlike atoms of an element gives the sort that its note names. Unless the quantity names an element, that atom can be of another element from one member to the next, as the one that binds comes first. Outside metals each face has its own zero, its vacuum level, so a change of binding energy between faces includes that of their potentials, and spectra wouldn't show it as it stands. Members can differ in their site and coverage, and their own records have the known errors."], "members": [{"member": "bare Cu(111)", "note": "1s of C in APTES, bonded to 2 H, O and C; counted from free APTES's C bonded to 2 H, O and C; its sort is unchecked against measurements", "r²SCAN": -0.81, "RPBE": -0.98, "PBEsol": -0.87}, {"member": "bare Ru(0001)", "note": "1s of C in APTES, bonded to 2 H, O and C; counted from free APTES's C bonded to 2 H, O and C; its sort is unchecked against measurements", "r²SCAN": -0.19, "RPBE": -0.37, "PBEsol": -0.22}, {"member": "Ru(0001), with a quarter layer of O in hcp hollows (2×2)", "note": "1s of C in APTES, bonded to 2 H, O and C; counted from free APTES's C bonded to 2 H, O and C; its own record has a doubt; its sort is unchecked against measurements. With a hole in every cell the work function is under 2 eV, so the species probably draws too many electrons.", "r²SCAN": 0.57, "RPBE": 0.49, "PBEsol": 0.57}, {"member": "bare Mo(110)", "note": "1s of C in APTES, bonded to 2 H, O and C; counted from free APTES's C bonded to 2 H, O and C; its sort is unchecked against measurements", "r²SCAN": -0.6, "RPBE": -0.79, "PBEsol": -0.61}, {"member": "β-Si₃N₄(0001) with 6.0 NH₂ and 6.0 NH per nm²", "note": "1s of C in APTES (which has no bond to the surface), bonded to 2 H, O and C; counted from free APTES's C bonded to 2 H, O and C; its sort is unchecked against measurements", "r²SCAN": -0.8, "HSE06": -0.78, "PBEsol": -0.85}, {"member": "hydroxylated α-Al₂O₃(0001), with 15.3 bridging OH per nm²", "note": "1s of C in APTES (which has no bond to the surface), bonded to 2 H, O and C; counted from free APTES's C bonded to 2 H, O and C; its sort is unchecked against measurements", "r²SCAN": -0.49, "HSE06": -0.49, "PBEsol": -0.55}, {"member": "hydroxylated monoclinic HfO₂(-111), with 2.3 terminal OH and 2.3 bridging OH per nm²", "note": "1s of C in APTES, bonded to 2 H, O and C; counted from free APTES's C bonded to 2 H, O and C; its own record has a doubt; its sort is unchecked against measurements", "r²SCAN": -0.6, "HSE06": -0.58, "PBEsol": -0.65}, {"member": "amorphous SiO₂ with 4.1 OH per nm²", "note": "1s of C in APTES (which has no bond to the surface), bonded to 2 H, O and C; the mean of 1 at 0.03 and 2 at 0.61 in r²SCAN; counted from free APTES's C bonded to 2 H, O and C; its sort is unchecked against measurements", "r²SCAN": 0.41, "HSE06": 0.43, "PBEsol": 0.35}, {"member": "α-cristobalite SiO₂(101) with 4.9 single silanols per nm²", "note": "1s of C in APTES (which has no bond to the surface), bonded to 2 H, O and C; counted from free APTES's C bonded to 2 H, O and C; its sort is unchecked against measurements", "r²SCAN": 0.37, "HSE06": 0.37, "PBEsol": 0.34}, {"member": "amorphous SiO₂ with 4.1 Si–CH₃ per nm²", "note": "1s of C in APTES (which has no bond to the surface), bonded to 2 H, O and C; counted from free APTES's C bonded to 2 H, O and C; its sort is unchecked against measurements", "r²SCAN": -0.3, "HSE06": -0.29, "PBEsol": -0.35}, {"member": "α-cristobalite SiO₂(101) with 2.4 OSiMe₃ and 2.4 OH per nm²", "note": "1s of C in APTES (which has no bond to the surface), bonded to 2 H, O and C; counted from free APTES's C bonded to 2 H, O and C; its sort is unchecked against measurements", "r²SCAN": -0.32, "HSE06": -0.32, "PBEsol": -0.36}], "agreement": {"margin": 0.1, "all methods": {"on_each_member's_sign": {"agree": 11, "disagree": 0}, "on_each_pair's_order": {"agree": 49, "disagree": 0, "too_close_to_tell": 6}}, "PBEsol against r²SCAN": {"on_each_member's_sign": {"agree": 11, "disagree": 0}, "on_each_pair's_order": {"agree": 49, "disagree": 0, "too_close_to_tell": 6}, "mean_difference": -0.04, "mean_absolute_difference_as_percent_of_the_mean_size": 8.1, "mean_absolute_difference_in_changes_between_members_as_percent_of_their_mean_size": 4.1}, "HSE06 against r²SCAN": {"on_each_member's_sign": {"agree": 7, "disagree": 0}, "on_each_pair's_order": {"agree": 18, "disagree": 0, "too_close_to_tell": 3}, "mean_difference": 0.01, "mean_absolute_difference_as_percent_of_the_mean_size": 2.1, "mean_absolute_difference_in_changes_between_members_as_percent_of_their_mean_size": 2.1}, "RPBE against r²SCAN": {"on_each_member's_sign": {"agree": 4, "disagree": 0}, "on_each_pair's_order": {"agree": 6, "disagree": 0}, "mean_difference": -0.155, "mean_absolute_difference_as_percent_of_the_mean_size": 28.6, "mean_absolute_difference_in_changes_between_members_as_percent_of_their_mean_size": 7.5}}}, {"quantity": "shift from free APTES's C bonded to 2 H, C and Si, in eV", "methods_and_checks": ["Plane-wave PAW DFT in VASP 6.6.1, as the difference of total energies with and without a core hole, corrected on a surface for the hole's periodic images. Each functional takes the same structure, which r²SCAN+rVV10 in our DFT code relaxed, mostly from a learned potential's proposal. Each element's binding energies are tied to one measured line, so the functionals' agreement on their size shows little, and it's their changes between members that test them. The runs have a frozen core, and on our test molecules r²SCAN's 2p shifts of Al, Si, P and S were on average 6 to 7% larger than all-electron PySCF's, by up to 0.6 eV, and some metals' were off by as large a share or more. A small shift whose initial- and final-state parts nearly cancel can be off by a larger one. A member with unlike atoms of an element gives the sort that its note names. Unless the quantity names an element, that atom can be of another element from one member to the next, as the one that binds comes first. Outside metals each face has its own zero, its vacuum level, so a change of binding energy between faces includes that of their potentials, and spectra wouldn't show it as it stands. Members can differ in their site and coverage, and their own records have the known errors."], "members": [{"member": "bare Cu(111)", "note": "1s of C in APTES, bonded to 2 H, C and Si; counted from free APTES's C bonded to 2 H, C and Si; its sort is unchecked against measurements", "r²SCAN": -0.22, "RPBE": -0.37, "PBEsol": -0.28}, {"member": "bare Ru(0001)", "note": "1s of C in APTES, bonded to 2 H, C and Si; counted from free APTES's C bonded to 2 H, C and Si; its sort is unchecked against measurements", "r²SCAN": 0.11, "RPBE": -0.05, "PBEsol": 0.12}, {"member": "Ru(0001), with a quarter layer of O in hcp hollows (2×2)", "note": "1s of C in APTES, bonded to 2 H, C and Si; counted from free APTES's C bonded to 2 H, C and Si; its sort is unchecked against measurements", "r²SCAN": 0.55, "RPBE": 0.45, "PBEsol": 0.55}, {"member": "bare Mo(110)", "note": "1s of C in APTES, bonded to 2 H, C and Si; counted from free APTES's C bonded to 2 H, C and Si; its sort is unchecked against measurements", "r²SCAN": -0.01, "RPBE": -0.17, "PBEsol": 0.02}, {"member": "β-Si₃N₄(0001) with 6.0 NH₂ and 6.0 NH per nm²", "note": "1s of C in APTES (which has no bond to the surface), bonded to 2 H, C and Si; counted from free APTES's C bonded to 2 H, C and Si; its sort is unchecked against measurements", "r²SCAN": -0.68, "HSE06": -0.67, "PBEsol": -0.72}, {"member": "hydroxylated α-Al₂O₃(0001), with 15.3 bridging OH per nm²", "note": "1s of C in APTES (which has no bond to the surface), bonded to 2 H, C and Si; counted from free APTES's C bonded to 2 H, C and Si; its sort is unchecked against measurements", "r²SCAN": -0.47, "HSE06": -0.47, "PBEsol": -0.51}, {"member": "hydroxylated monoclinic HfO₂(-111), with 2.3 terminal OH and 2.3 bridging OH per nm²", "note": "1s of C in APTES, bonded to 2 H, C and Si; counted from free APTES's C bonded to 2 H, C and Si; its own record has a doubt; its sort is unchecked against measurements", "r²SCAN": -0.74, "HSE06": -0.75, "PBEsol": -0.77}, {"member": "amorphous SiO₂ with 4.1 OH per nm²", "note": "1s of C in APTES (which has no bond to the surface), bonded to 2 H, C and Si; counted from free APTES's C bonded to 2 H, C and Si; its sort is unchecked against measurements", "r²SCAN": 0.6, "HSE06": 0.61, "PBEsol": 0.55}, {"member": "α-cristobalite SiO₂(101) with 4.9 single silanols per nm²", "note": "1s of C in APTES (which has no bond to the surface), bonded to 2 H, C and Si; counted from free APTES's C bonded to 2 H, C and Si; its sort is unchecked against measurements", "r²SCAN": 0.36, "HSE06": 0.35, "PBEsol": 0.31}, {"member": "amorphous SiO₂ with 4.1 Si–CH₃ per nm²", "note": "1s of C in APTES (which has no bond to the surface), bonded to 2 H, C and Si; counted from free APTES's C bonded to 2 H, C and Si; its sort is unchecked against measurements", "r²SCAN": -0.65, "HSE06": -0.65, "PBEsol": -0.69}, {"member": "α-cristobalite SiO₂(101) with 2.4 OSiMe₃ and 2.4 OH per nm²", "note": "1s of C in APTES (which has no bond to the surface), bonded to 2 H, C and Si; counted from free APTES's C bonded to 2 H, C and Si; its sort is unchecked against measurements", "r²SCAN": -0.45, "HSE06": -0.45, "PBEsol": -0.5}], "agreement": {"margin": 0.1, "all methods": {"on_each_member's_sign": {"agree": 9, "disagree": 0, "too_close_to_tell": 2}, "on_each_pair's_order": {"agree": 49, "disagree": 0, "too_close_to_tell": 6}}, "PBEsol against r²SCAN": {"on_each_member's_sign": {"agree": 10, "disagree": 0, "too_close_to_tell": 1}, "on_each_pair's_order": {"agree": 49, "disagree": 0, "too_close_to_tell": 6}, "mean_difference": -0.0291, "mean_absolute_difference_as_percent_of_the_mean_size": 8.3, "mean_absolute_difference_in_changes_between_members_as_percent_of_their_mean_size": 5.4}, "HSE06 against r²SCAN": {"on_each_member's_sign": {"agree": 7, "disagree": 0}, "on_each_pair's_order": {"agree": 17, "disagree": 0, "too_close_to_tell": 4}, "mean_difference": 0.0, "mean_absolute_difference_as_percent_of_the_mean_size": 1.0, "mean_absolute_difference_in_changes_between_members_as_percent_of_their_mean_size": 1.6}, "RPBE against r²SCAN": {"on_each_member's_sign": {"agree": 2, "disagree": 0, "too_close_to_tell": 2}, "on_each_pair's_order": {"agree": 6, "disagree": 0}, "mean_difference": -0.143, "mean_absolute_difference_as_percent_of_the_mean_size": 64.0, "mean_absolute_difference_in_changes_between_members_as_percent_of_their_mean_size": 7.8}}}, {"quantity": "shift from free APTES's C bonded to 2 H and 2 C, in eV", "methods_and_checks": ["Plane-wave PAW DFT in VASP 6.6.1, as the difference of total energies with and without a core hole, corrected on a surface for the hole's periodic images. Each functional takes the same structure, which r²SCAN+rVV10 in our DFT code relaxed, mostly from a learned potential's proposal. Each element's binding energies are tied to one measured line, so the functionals' agreement on their size shows little, and it's their changes between members that test them. The runs have a frozen core, and on our test molecules r²SCAN's 2p shifts of Al, Si, P and S were on average 6 to 7% larger than all-electron PySCF's, by up to 0.6 eV, and some metals' were off by as large a share or more. A small shift whose initial- and final-state parts nearly cancel can be off by a larger one. A member with unlike atoms of an element gives the sort that its note names. Unless the quantity names an element, that atom can be of another element from one member to the next, as the one that binds comes first. Outside metals each face has its own zero, its vacuum level, so a change of binding energy between faces includes that of their potentials, and spectra wouldn't show it as it stands. Members can differ in their site and coverage, and their own records have the known errors."], "members": [{"member": "bare Cu(111)", "note": "1s of C in APTES, bonded to 2 H and 2 C; counted from free APTES's C bonded to 2 H and 2 C; its sort is unchecked against measurements", "r²SCAN": -0.41, "RPBE": -0.58, "PBEsol": -0.47}, {"member": "β-Si₃N₄(0001) with 6.0 NH₂ and 6.0 NH per nm²", "note": "1s of C in APTES (which has no bond to the surface), bonded to 2 H and 2 C; counted from free APTES's C bonded to 2 H and 2 C; its sort is unchecked against measurements", "r²SCAN": -0.85, "HSE06": -0.84, "PBEsol": -0.89}, {"member": "hydroxylated α-Al₂O₃(0001), with 15.3 bridging OH per nm²", "note": "1s of C in APTES (which has no bond to the surface), bonded to 2 H and 2 C; counted from free APTES's C bonded to 2 H and 2 C; its sort is unchecked against measurements", "r²SCAN": -0.17, "HSE06": -0.17, "PBEsol": -0.22}, {"member": "hydroxylated monoclinic HfO₂(-111), with 2.3 terminal OH and 2.3 bridging OH per nm²", "note": "1s of C in APTES, bonded to 2 H and 2 C; counted from free APTES's C bonded to 2 H and 2 C; its own record has a doubt; its sort is unchecked against measurements", "r²SCAN": -0.39, "HSE06": -0.38, "PBEsol": -0.44}, {"member": "amorphous SiO₂ with 4.1 OH per nm²", "note": "1s of C in APTES (which has no bond to the surface), bonded to 2 H and 2 C; counted from free APTES's C bonded to 2 H and 2 C; its sort is unchecked against measurements", "r²SCAN": 0.46, "HSE06": 0.46, "PBEsol": 0.4}, {"member": "α-cristobalite SiO₂(101) with 4.9 single silanols per nm²", "note": "1s of C in APTES (which has no bond to the surface), bonded to 2 H and 2 C; counted from free APTES's C bonded to 2 H and 2 C; its sort is unchecked against measurements", "r²SCAN": 0.46, "HSE06": 0.45, "PBEsol": 0.41}, {"member": "amorphous SiO₂ with 4.1 Si–CH₃ per nm²", "note": "1s of C in APTES (which has no bond to the surface), bonded to 2 H and 2 C; counted from free APTES's C bonded to 2 H and 2 C; its sort is unchecked against measurements", "r²SCAN": -0.95, "HSE06": -0.96, "PBEsol": -1.01}, {"member": "α-cristobalite SiO₂(101) with 2.4 OSiMe₃ and 2.4 OH per nm²", "note": "1s of C in APTES (which has no bond to the surface), bonded to 2 H and 2 C; counted from free APTES's C bonded to 2 H and 2 C; its sort is unchecked against measurements", "r²SCAN": -0.48, "HSE06": -0.48, "PBEsol": -0.54}], "agreement": {"margin": 0.1, "all methods": {"on_each_member's_sign": {"agree": 8, "disagree": 0}, "on_each_pair's_order": {"agree": 23, "disagree": 0, "too_close_to_tell": 5}}, "PBEsol against r²SCAN": {"on_each_member's_sign": {"agree": 8, "disagree": 0}, "on_each_pair's_order": {"agree": 23, "disagree": 0, "too_close_to_tell": 5}, "mean_difference": -0.0538, "mean_absolute_difference_as_percent_of_the_mean_size": 10.3, "mean_absolute_difference_in_changes_between_members_as_percent_of_their_mean_size": 1.3}, "HSE06 against r²SCAN": {"on_each_member's_sign": {"agree": 7, "disagree": 0}, "on_each_pair's_order": {"agree": 18, "disagree": 0, "too_close_to_tell": 3}, "mean_difference": 0.0, "mean_absolute_difference_as_percent_of_the_mean_size": 1.1, "mean_absolute_difference_in_changes_between_members_as_percent_of_their_mean_size": 1.4}}}, {"quantity": "shift from free APTES's C bonded to 3 H and C, in eV", "methods_and_checks": ["Plane-wave PAW DFT in VASP 6.6.1, as the difference of total energies with and without a core hole, corrected on a surface for the hole's periodic images. Each functional takes the same structure, which r²SCAN+rVV10 in our DFT code relaxed, mostly from a learned potential's proposal. Each element's binding energies are tied to one measured line, so the functionals' agreement on their size shows little, and it's their changes between members that test them. The runs have a frozen core, and on our test molecules r²SCAN's 2p shifts of Al, Si, P and S were on average 6 to 7% larger than all-electron PySCF's, by up to 0.6 eV, and some metals' were off by as large a share or more. A small shift whose initial- and final-state parts nearly cancel can be off by a larger one. A member with unlike atoms of an element gives the sort that its note names. Unless the quantity names an element, that atom can be of another element from one member to the next, as the one that binds comes first. Outside metals each face has its own zero, its vacuum level, so a change of binding energy between faces includes that of their potentials, and spectra wouldn't show it as it stands. Members can differ in their site and coverage, and their own records have the known errors."], "members": [{"member": "bare Cu(111)", "note": "1s of C in APTES, bonded to 3 H and C; counted from free APTES's C bonded to 3 H and C; its sort is unchecked against measurements", "r²SCAN": -0.78, "RPBE": -0.94, "PBEsol": -0.84}, {"member": "bare Ru(0001)", "note": "1s of C in APTES, bonded to 3 H and C; the mean of 2 at -0.18 and 1 at 1.39 in r²SCAN; counted from free APTES's C bonded to 3 H and C; its own record has a doubt; its sort is unchecked against measurements", "r²SCAN": 0.34, "RPBE": 0.13, "PBEsol": 0.29}, {"member": "Ru(0001), with a quarter layer of O in hcp hollows (2×2)", "note": "1s of C in APTES, bonded to 3 H and C; counted from free APTES's C bonded to 3 H and C; its own record has a doubt; its sort is unchecked against measurements. With a hole in every cell the work function is under 2 eV, so the species probably draws too many electrons.", "r²SCAN": 0.97, "RPBE": 0.74, "PBEsol": 0.92}, {"member": "bare Mo(110)", "note": "1s of C in APTES, bonded to 3 H and C; counted from free APTES's C bonded to 3 H and C; its own record has a doubt; its sort is unchecked against measurements. With a hole in every cell the work function is under 2 eV, so the species probably draws too many electrons.", "r²SCAN": 0.01, "RPBE": -0.17, "PBEsol": -0.02}, {"member": "β-Si₃N₄(0001) with 6.0 NH₂ and 6.0 NH per nm²", "note": "1s of C in APTES (which has no bond to the surface), bonded to 3 H and C; counted from free APTES's C bonded to 3 H and C; its sort is unchecked against measurements", "r²SCAN": -0.83, "HSE06": -0.83, "PBEsol": -0.88}, {"member": "hydroxylated α-Al₂O₃(0001), with 15.3 bridging OH per nm²", "note": "1s of C in APTES (which has no bond to the surface), bonded to 3 H and C; counted from free APTES's C bonded to 3 H and C; its sort is unchecked against measurements", "r²SCAN": -0.26, "HSE06": -0.25, "PBEsol": -0.32}, {"member": "amorphous SiO₂ with 4.1 OH per nm²", "note": "1s of C in APTES (which has no bond to the surface), bonded to 3 H and C; the mean of 2 at -0.14 and 1 at 0.86 in r²SCAN; counted from free APTES's C bonded to 3 H and C; its sort is unchecked against measurements", "r²SCAN": 0.19, "HSE06": 0.2, "PBEsol": 0.12}, {"member": "α-cristobalite SiO₂(101) with 4.9 single silanols per nm²", "note": "1s of C in APTES (which has no bond to the surface), bonded to 3 H and C; counted from free APTES's C bonded to 3 H and C; its sort is unchecked against measurements", "r²SCAN": -0.11, "HSE06": -0.12, "PBEsol": -0.18}, {"member": "amorphous SiO₂ with 4.1 Si–CH₃ per nm²", "note": "1s of C in APTES (which has no bond to the surface), bonded to 3 H and C; the mean of 1 at -0.71 and 2 at -0.20 in r²SCAN; counted from free APTES's C bonded to 3 H and C; its sort is unchecked against measurements", "r²SCAN": -0.37, "HSE06": -0.36, "PBEsol": -0.42}, {"member": "α-cristobalite SiO₂(101) with 2.4 OSiMe₃ and 2.4 OH per nm²", "note": "1s of C in APTES (which has no bond to the surface), bonded to 3 H and C; counted from free APTES's C bonded to 3 H and C; its sort is unchecked against measurements", "r²SCAN": -0.28, "HSE06": -0.27, "PBEsol": -0.33}], "agreement": {"margin": 0.1, "all methods": {"on_each_member's_sign": {"agree": 9, "disagree": 0, "too_close_to_tell": 1}, "on_each_pair's_order": {"agree": 41, "disagree": 0, "too_close_to_tell": 4}}, "PBEsol against r²SCAN": {"on_each_member's_sign": {"agree": 9, "disagree": 0, "too_close_to_tell": 1}, "on_each_pair's_order": {"agree": 41, "disagree": 0, "too_close_to_tell": 4}, "mean_difference": -0.054, "mean_absolute_difference_as_percent_of_the_mean_size": 13.0, "mean_absolute_difference_in_changes_between_members_as_percent_of_their_mean_size": 2.1}, "HSE06 against r²SCAN": {"on_each_member's_sign": {"agree": 6, "disagree": 0}, "on_each_pair's_order": {"agree": 13, "disagree": 0, "too_close_to_tell": 2}, "mean_difference": 0.005, "mean_absolute_difference_as_percent_of_the_mean_size": 2.5, "mean_absolute_difference_in_changes_between_members_as_percent_of_their_mean_size": 2.2}, "RPBE against r²SCAN": {"on_each_member's_sign": {"agree": 3, "disagree": 0, "too_close_to_tell": 1}, "on_each_pair's_order": {"agree": 6, "disagree": 0}, "mean_difference": -0.195, "mean_absolute_difference_as_percent_of_the_mean_size": 37.1, "mean_absolute_difference_in_changes_between_members_as_percent_of_their_mean_size": 4.3}}}, {"quantity": "shift from the substrate's own line, of a surface atom that the species has changed, in eV", "methods_and_checks": ["Plane-wave PAW DFT in VASP 6.6.1, as the difference of total energies with and without a core hole, corrected on a surface for the hole's periodic images. Each functional takes the same structure, which r²SCAN+rVV10 in our DFT code relaxed, mostly from a learned potential's proposal. Each element's binding energies are tied to one measured line, so the functionals' agreement on their size shows little, and it's their changes between members that test them. The runs have a frozen core, and on our test molecules r²SCAN's 2p shifts of Al, Si, P and S were on average 6 to 7% larger than all-electron PySCF's, by up to 0.6 eV, and some metals' were off by as large a share or more. A small shift whose initial- and final-state parts nearly cancel can be off by a larger one. A member with unlike atoms of an element gives the sort that its note names. Unless the quantity names an element, that atom can be of another element from one member to the next, as the one that binds comes first. Outside metals each face has its own zero, its vacuum level, so a change of binding energy between faces includes that of their potentials, and spectra wouldn't show it as it stands. Members can differ in their site and coverage, and their own records have the known errors."], "members": [{"member": "bare Cu(111)", "note": "2p3/2 of surface Cu bonded to 9 Cu, and to N of the species; its sort is unchecked against measurements", "r²SCAN": -0.28, "RPBE": -0.28, "PBEsol": -0.28}, {"member": "bare Ru(0001)", "note": "3d5/2 of surface Ru bonded to 9 Ru, and to N of the species; its sort is unchecked against measurements", "r²SCAN": -0.19, "RPBE": -0.19, "PBEsol": -0.16}, {"member": "Ru(0001), with a quarter layer of O in hcp hollows (2×2)", "note": "3d5/2 of surface Ru bonded to 9 Ru, and to N of the species; its sort is unchecked against measurements", "r²SCAN": -0.31, "RPBE": -0.29, "PBEsol": -0.26}, {"member": "bare Mo(110)", "note": "3d5/2 of surface Mo bonded to 10 Mo, and to O of the species; its sort is unchecked against measurements", "r²SCAN": -0.04, "RPBE": -0.06, "PBEsol": -0.05}, {"member": "hydroxylated monoclinic HfO₂(-111), with 2.3 terminal OH and 2.3 bridging OH per nm²", "note": "4f7/2 of surface Hf bonded to 6 O, and to O of the species; its own record has a doubt; its sort is unchecked against measurements", "r²SCAN": -0.14, "HSE06": -0.14, "PBEsol": -0.14}], "agreement": {"margin": 0.1, "all methods": {"on_each_member's_sign": {"agree": 4, "disagree": 0, "too_close_to_tell": 1}, "on_each_pair's_order": {"agree": 5, "disagree": 0, "too_close_to_tell": 5}}, "PBEsol against r²SCAN": {"on_each_member's_sign": {"agree": 4, "disagree": 0, "too_close_to_tell": 1}, "on_each_pair's_order": {"agree": 5, "disagree": 0, "too_close_to_tell": 5}, "mean_difference": 0.014, "mean_absolute_difference_as_percent_of_the_mean_size": 9.4, "mean_absolute_difference_in_changes_between_members_as_percent_of_their_mean_size": 22.1}, "RPBE against r²SCAN": {"on_each_member's_sign": {"agree": 3, "disagree": 0, "too_close_to_tell": 1}, "on_each_pair's_order": {"agree": 3, "disagree": 0, "too_close_to_tell": 3}, "mean_difference": 0.0, "mean_absolute_difference_as_percent_of_the_mean_size": 4.9, "mean_absolute_difference_in_changes_between_members_as_percent_of_their_mean_size": 13.3}}}, {"quantity": "Si 2p3/2 binding energy from the clean face's vacuum level, in eV", "methods_and_checks": ["Plane-wave PAW DFT in VASP 6.6.1, as the difference of total energies with and without a core hole, corrected on a surface for the hole's periodic images. Each functional takes the same structure, which r²SCAN+rVV10 in our DFT code relaxed, mostly from a learned potential's proposal. Each element's binding energies are tied to one measured line, so the functionals' agreement on their size shows little, and it's their changes between members that test them. The runs have a frozen core, and on our test molecules r²SCAN's 2p shifts of Al, Si, P and S were on average 6 to 7% larger than all-electron PySCF's, by up to 0.6 eV, and some metals' were off by as large a share or more. A small shift whose initial- and final-state parts nearly cancel can be off by a larger one. A member with unlike atoms of an element gives the sort that its note names. Unless the quantity names an element, that atom can be of another element from one member to the next, as the one that binds comes first. Outside metals each face has its own zero, its vacuum level, so a change of binding energy between faces includes that of their potentials, and spectra wouldn't show it as it stands. Members can differ in their site and coverage, and their own records have the known errors."], "members": [{"member": "β-Si₃N₄(0001) with 6.0 NH₂ and 6.0 NH per nm²", "note": "2p3/2 of Si in APTES (which has no bond to the surface), bonded to 3 O and C; its sort is unchecked against measurements", "r²SCAN": 106.26, "HSE06": 106.31, "PBEsol": 106.13}, {"member": "hydroxylated α-Al₂O₃(0001), with 15.3 bridging OH per nm²", "note": "2p3/2 of Si in APTES (which has no bond to the surface), bonded to 3 O and C; its sort is unchecked against measurements", "r²SCAN": 106.68, "HSE06": 106.72, "PBEsol": 106.54}, {"member": "hydroxylated monoclinic HfO₂(-111), with 2.3 terminal OH and 2.3 bridging OH per nm²", "note": "2p3/2 of Si in APTES, bonded to 3 O and C, and to O of the surface; its own record has a doubt; its sort is unchecked against measurements", "r²SCAN": 106.7, "HSE06": 106.74, "PBEsol": 106.52}, {"member": "amorphous SiO₂ with 4.1 OH per nm²", "note": "2p3/2 of Si in APTES (which has no bond to the surface), bonded to 3 O and C; its sort is unchecked against measurements", "r²SCAN": 107.6, "HSE06": 107.65, "PBEsol": 107.45}, {"member": "α-cristobalite SiO₂(101) with 4.9 single silanols per nm²", "note": "2p3/2 of Si in APTES (which has no bond to the surface), bonded to 3 O and C; its sort is unchecked against measurements", "r²SCAN": 107.22, "HSE06": 107.26, "PBEsol": 107.08}, {"member": "amorphous SiO₂ with 4.1 Si–CH₃ per nm²", "note": "2p3/2 of Si in APTES (which has no bond to the surface), bonded to 3 O and C; its sort is unchecked against measurements", "r²SCAN": 106.41, "HSE06": 106.45, "PBEsol": 106.26}, {"member": "α-cristobalite SiO₂(101) with 2.4 OSiMe₃ and 2.4 OH per nm²", "note": "2p3/2 of Si in APTES (which has no bond to the surface), bonded to 3 O and C; its sort is unchecked against measurements", "r²SCAN": 106.5, "HSE06": 106.54, "PBEsol": 106.36}], "agreement": {"margin": 0.1, "all methods": {"on_each_member's_sign": {"agree": 7, "disagree": 0}, "on_each_pair's_order": {"agree": 19, "disagree": 0, "too_close_to_tell": 2}}, "HSE06 against r²SCAN": {"on_each_member's_sign": {"agree": 7, "disagree": 0}, "on_each_pair's_order": {"agree": 19, "disagree": 0, "too_close_to_tell": 2}, "mean_difference": 0.0429, "mean_absolute_difference_as_percent_of_the_mean_size": 0.0, "mean_absolute_difference_in_changes_between_members_as_percent_of_their_mean_size": 0.9}, "PBEsol against r²SCAN": {"on_each_member's_sign": {"agree": 7, "disagree": 0}, "on_each_pair's_order": {"agree": 19, "disagree": 0, "too_close_to_tell": 2}, "mean_difference": -0.147, "mean_absolute_difference_as_percent_of_the_mean_size": 0.1, "mean_absolute_difference_in_changes_between_members_as_percent_of_their_mean_size": 3.1}}}, {"quantity": "O 1s binding energy from the clean face's vacuum level, in eV", "methods_and_checks": ["Plane-wave PAW DFT in VASP 6.6.1, as the difference of total energies with and without a core hole, corrected on a surface for the hole's periodic images. Each functional takes the same structure, which r²SCAN+rVV10 in our DFT code relaxed, mostly from a learned potential's proposal. Each element's binding energies are tied to one measured line, so the functionals' agreement on their size shows little, and it's their changes between members that test them. The runs have a frozen core, and on our test molecules r²SCAN's 2p shifts of Al, Si, P and S were on average 6 to 7% larger than all-electron PySCF's, by up to 0.6 eV, and some metals' were off by as large a share or more. A small shift whose initial- and final-state parts nearly cancel can be off by a larger one. A member with unlike atoms of an element gives the sort that its note names. Unless the quantity names an element, that atom can be of another element from one member to the next, as the one that binds comes first. Outside metals each face has its own zero, its vacuum level, so a change of binding energy between faces includes that of their potentials, and spectra wouldn't show it as it stands. Members can differ in their site and coverage, and their own records have the known errors."], "members": [{"member": "β-Si₃N₄(0001) with 6.0 NH₂ and 6.0 NH per nm²", "note": "1s of O in APTES (which has no bond to the surface), bonded to C and Si; its sort is unchecked against measurements", "r²SCAN": 536.7, "HSE06": 536.66, "PBEsol": 536.76}, {"member": "hydroxylated α-Al₂O₃(0001), with 15.3 bridging OH per nm²", "note": "1s of O in APTES (which has no bond to the surface), bonded to C and Si; its sort is unchecked against measurements", "r²SCAN": 537.2, "HSE06": 537.17, "PBEsol": 537.24}, {"member": "hydroxylated monoclinic HfO₂(-111), with 2.3 terminal OH and 2.3 bridging OH per nm²", "note": "1s of O in APTES, bonded to C and Si, and to Hf of the surface; its own record has a doubt; its sort is unchecked against measurements", "r²SCAN": 536.34, "HSE06": 536.32, "PBEsol": 536.48}, {"member": "amorphous SiO₂ with 4.1 OH per nm²", "note": "1s of O in APTES (which has no bond to the surface), bonded to C and Si; the mean of 2 at 537.73 and 1 at 538.32 in r²SCAN; its sort is unchecked against measurements", "r²SCAN": 537.93, "HSE06": 537.9, "PBEsol": 537.97}, {"member": "α-cristobalite SiO₂(101) with 4.9 single silanols per nm²", "note": "1s of O in APTES (which has no bond to the surface), bonded to C and Si; the mean of 2 at 537.47 and 1 at 537.81 in r²SCAN; its sort is unchecked against measurements", "r²SCAN": 537.59, "HSE06": 537.55, "PBEsol": 537.64}, {"member": "amorphous SiO₂ with 4.1 Si–CH₃ per nm²", "note": "1s of O in APTES (which has no bond to the surface), bonded to C and Si; its sort is unchecked against measurements", "r²SCAN": 536.94, "HSE06": 536.92, "PBEsol": 537.0}, {"member": "α-cristobalite SiO₂(101) with 2.4 OSiMe₃ and 2.4 OH per nm²", "note": "1s of O in APTES (which has no bond to the surface), bonded to C and Si; its sort is unchecked against measurements", "r²SCAN": 537.0, "HSE06": 536.98, "PBEsol": 537.04}], "agreement": {"margin": 0.1, "all methods": {"on_each_member's_sign": {"agree": 7, "disagree": 0}, "on_each_pair's_order": {"agree": 20, "disagree": 0, "too_close_to_tell": 1}}, "HSE06 against r²SCAN": {"on_each_member's_sign": {"agree": 7, "disagree": 0}, "on_each_pair's_order": {"agree": 20, "disagree": 0, "too_close_to_tell": 1}, "mean_difference": -0.0286, "mean_absolute_difference_as_percent_of_the_mean_size": 0.0, "mean_absolute_difference_in_changes_between_members_as_percent_of_their_mean_size": 1.6}, "PBEsol against r²SCAN": {"on_each_member's_sign": {"agree": 7, "disagree": 0}, "on_each_pair's_order": {"agree": 20, "disagree": 0, "too_close_to_tell": 1}, "mean_difference": 0.0614, "mean_absolute_difference_as_percent_of_the_mean_size": 0.0, "mean_absolute_difference_in_changes_between_members_as_percent_of_their_mean_size": 5.3}}}, {"quantity": "N 1s binding energy from the clean face's vacuum level, in eV", "methods_and_checks": ["Plane-wave PAW DFT in VASP 6.6.1, as the difference of total energies with and without a core hole, corrected on a surface for the hole's periodic images. Each functional takes the same structure, which r²SCAN+rVV10 in our DFT code relaxed, mostly from a learned potential's proposal. Each element's binding energies are tied to one measured line, so the functionals' agreement on their size shows little, and it's their changes between members that test them. The runs have a frozen core, and on our test molecules r²SCAN's 2p shifts of Al, Si, P and S were on average 6 to 7% larger than all-electron PySCF's, by up to 0.6 eV, and some metals' were off by as large a share or more. A small shift whose initial- and final-state parts nearly cancel can be off by a larger one. A member with unlike atoms of an element gives the sort that its note names. Unless the quantity names an element, that atom can be of another element from one member to the next, as the one that binds comes first. Outside metals each face has its own zero, its vacuum level, so a change of binding energy between faces includes that of their potentials, and spectra wouldn't show it as it stands. Members can differ in their site and coverage, and their own records have the known errors."], "members": [{"member": "β-Si₃N₄(0001) with 6.0 NH₂ and 6.0 NH per nm²", "note": "1s of N in APTES (which has no bond to the surface), bonded to 2 H and C; its sort is unchecked against measurements", "r²SCAN": 402.53, "HSE06": 402.57, "PBEsol": 402.54}, {"member": "hydroxylated α-Al₂O₃(0001), with 15.3 bridging OH per nm²", "note": "1s of N in APTES (which has no bond to the surface), bonded to 2 H and C; its sort is unchecked against measurements", "r²SCAN": 403.86, "HSE06": 403.88, "PBEsol": 403.86}, {"member": "hydroxylated monoclinic HfO₂(-111), with 2.3 terminal OH and 2.3 bridging OH per nm²", "note": "1s of N in APTES, bonded to 2 H and C, and to Hf of the surface; its own record has a doubt; its sort is unchecked against measurements", "r²SCAN": 404.96, "HSE06": 405.03, "PBEsol": 404.93}, {"member": "amorphous SiO₂ with 4.1 OH per nm²", "note": "1s of N in APTES (which has no bond to the surface), bonded to 2 H and C; its sort is unchecked against measurements", "r²SCAN": 405.07, "HSE06": 405.1, "PBEsol": 405.05}, {"member": "α-cristobalite SiO₂(101) with 4.9 single silanols per nm²", "note": "1s of N in APTES (which has no bond to the surface), bonded to 2 H and C; its sort is unchecked against measurements", "r²SCAN": 405.01, "HSE06": 405.03, "PBEsol": 405.02}, {"member": "amorphous SiO₂ with 4.1 Si–CH₃ per nm²", "note": "1s of N in APTES (which has no bond to the surface), bonded to 2 H and C; its sort is unchecked against measurements", "r²SCAN": 403.35, "HSE06": 403.36, "PBEsol": 403.33}, {"member": "α-cristobalite SiO₂(101) with 2.4 OSiMe₃ and 2.4 OH per nm²", "note": "1s of N in APTES (which has no bond to the surface), bonded to 2 H and C; its sort is unchecked against measurements", "r²SCAN": 403.92, "HSE06": 403.95, "PBEsol": 403.91}], "agreement": {"margin": 0.1, "all methods": {"on_each_member's_sign": {"agree": 7, "disagree": 0}, "on_each_pair's_order": {"agree": 17, "disagree": 0, "too_close_to_tell": 4}}, "HSE06 against r²SCAN": {"on_each_member's_sign": {"agree": 7, "disagree": 0}, "on_each_pair's_order": {"agree": 17, "disagree": 0, "too_close_to_tell": 4}, "mean_difference": 0.0314, "mean_absolute_difference_as_percent_of_the_mean_size": 0.0, "mean_absolute_difference_in_changes_between_members_as_percent_of_their_mean_size": 1.9}, "PBEsol against r²SCAN": {"on_each_member's_sign": {"agree": 7, "disagree": 0}, "on_each_pair's_order": {"agree": 18, "disagree": 0, "too_close_to_tell": 3}, "mean_difference": -0.00857, "mean_absolute_difference_as_percent_of_the_mean_size": 0.0, "mean_absolute_difference_in_changes_between_members_as_percent_of_their_mean_size": 1.7}}}, {"quantity": "C 1s binding energy from the clean face's vacuum level, in eV", "methods_and_checks": ["Plane-wave PAW DFT in VASP 6.6.1, as the difference of total energies with and without a core hole, corrected on a surface for the hole's periodic images. Each functional takes the same structure, which r²SCAN+rVV10 in our DFT code relaxed, mostly from a learned potential's proposal. Each element's binding energies are tied to one measured line, so the functionals' agreement on their size shows little, and it's their changes between members that test them. The runs have a frozen core, and on our test molecules r²SCAN's 2p shifts of Al, Si, P and S were on average 6 to 7% larger than all-electron PySCF's, by up to 0.6 eV, and some metals' were off by as large a share or more. A small shift whose initial- and final-state parts nearly cancel can be off by a larger one. A member with unlike atoms of an element gives the sort that its note names. Unless the quantity names an element, that atom can be of another element from one member to the next, as the one that binds comes first. Outside metals each face has its own zero, its vacuum level, so a change of binding energy between faces includes that of their potentials, and spectra wouldn't show it as it stands. Members can differ in their site and coverage, and their own records have the known errors."], "members": [{"member": "β-Si₃N₄(0001) with 6.0 NH₂ and 6.0 NH per nm²", "note": "1s of C in APTES (which has no bond to the surface), bonded to 2 H, N and C; its sort is unchecked against measurements", "r²SCAN": 289.97, "HSE06": 290.01, "PBEsol": 289.97}, {"member": "hydroxylated α-Al₂O₃(0001), with 15.3 bridging OH per nm²", "note": "1s of C in APTES (which has no bond to the surface), bonded to 2 H, O and C; its sort is unchecked against measurements", "r²SCAN": 291.39, "HSE06": 291.43, "PBEsol": 291.31}, {"member": "hydroxylated monoclinic HfO₂(-111), with 2.3 terminal OH and 2.3 bridging OH per nm²", "note": "1s of C in APTES, bonded to 2 H, O and C; its own record has a doubt; its sort is unchecked against measurements", "r²SCAN": 291.28, "HSE06": 291.33, "PBEsol": 291.22}, {"member": "amorphous SiO₂ with 4.1 OH per nm²", "note": "1s of C in APTES (which has no bond to the surface), bonded to 2 H, O and C; the mean of 1 at 291.91 and 2 at 292.49 in r²SCAN; its sort is unchecked against measurements", "r²SCAN": 292.3, "HSE06": 292.34, "PBEsol": 292.22}, {"member": "α-cristobalite SiO₂(101) with 4.9 single silanols per nm²", "note": "1s of C in APTES (which has no bond to the surface), bonded to 2 H, O and C; its sort is unchecked against measurements", "r²SCAN": 292.26, "HSE06": 292.29, "PBEsol": 292.21}, {"member": "amorphous SiO₂ with 4.1 Si–CH₃ per nm²", "note": "1s of C in APTES (which has no bond to the surface), bonded to 2 H, C and Si; its sort is unchecked against measurements", "r²SCAN": 288.81, "HSE06": 288.86, "PBEsol": 288.87}, {"member": "α-cristobalite SiO₂(101) with 2.4 OSiMe₃ and 2.4 OH per nm²", "note": "1s of C in APTES (which has no bond to the surface), bonded to 2 H, N and C; its sort is unchecked against measurements", "r²SCAN": 290.44, "HSE06": 290.47, "PBEsol": 290.41}]}]}